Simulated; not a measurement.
{"formula": "Zr3O", "space_group": "P6_322", "property": "optical response and colour of a metal", "method": {"name": "r²SCAN", "program": "dft", "known_error": "In our tests on 21 metals, its reflectance near 633 nm missed the measured one by 4 percentage points in the median, but by 19 to 28 in copper, TiN and AuAl₂, and in an earlier test by 38 in VN."}, "notes": ["The spectrum is that of independent particles, without local fields or spin–orbit coupling. The free electrons' damping isn't calculated, but taken as 0.1 eV. The transitions between bands are smeared by 0.1 eV, and their lifetimes, which would smooth peaks and dips, are left out.", "A reflectance is a flat surface's at normal incidence, and the colour is that of its mirror reflection in daylight. They and ε are means over polarisations. The film is free-standing and has that mean ε, and the sunlight is AM1.5G. The sphere is far smaller than the wavelength, and a value for a range is a mean over photon energy. The dip is the lowest clear local minimum from 390 to 750 nm, and its place is only rough.", "The lowest plasmon is taken as the first energy at which ε₁ rises through zero with an ε₂ under 2, or under 5 if that zero is sharp. The strongest peak of energy loss can lie far higher. Over 8 eV ε₁ often grazes zero, so the plasmon can be many eV wide, and another zero could have counted. Its energy hasn't been tested against measurement.", "The remaining notes are on the crystal's structure and ground state.", "A real form can lie above another if it is made at high pressure or temperature. DFT can also misrank two forms, as r²SCAN puts rutile above anatase, and hcp Co above bcc."], "values": {"unscreened_plasma_energy_of_free_electrons_eV": 2.44, "least_unscreened_plasma_energy_over_polarisations_eV": 1.86, "polarisation_of_plasmon_and_onset": "along c", "lowest_plasmon_eV": 8.87, "interband_onset_eV": null, "reflectance_percent": {"450 nm": 53, "550 nm": 54, "633 nm": 52, "650 nm": 52}, "permittivity_at_633_nm": {"ε1": 4.9, "ε2": 21}, "dip_in_reflectance": {"wavelength_nm": 690, "reflectance_percent": 51}, "interband_ε2": {"0.5 eV": 55, "0.75 eV": 31, "1 eV": 34, "1.25 eV": 28, "1.5 eV": 24, "2 eV": 20, "3 eV": 14, "5 eV": 8.0}, "colour_CIELAB": {"L*": 78, "a*": -3, "b*": 0, "C*": 3}, "sunlight_absorbed_by_an_opaque_piece_percent": 45, "daylight_through_a_10_nm_film_percent": 20, "width_of_hyperbolic_range_eV": 0.0, "absorption_of_a_small_sphere_in_water_um2_per_um3": {"400 to 700 nm": 14, "700 to 1350 nm": 4.9}, "mean_interband_ε2_from_800_to_2500_nm": 33}, "structure": {"cell": {"a": 5.651, "c": 5.197}, "sites": [["Zr", "6g", 0.3399, 0, 0], ["O", "2c", "1/3", "2/3", 0.25]], "relaxed_in": "r²SCAN", "starting_structure": "a calculated one from the Materials Project"}, "ground_state": {"method": "r²SCAN", "program": "dft", "energy_above_hull_meV_per_atom": 7, "magnetic_order": "none"}, "notes_on_the_results": {"notes": ["The free electrons' plasma energy is 2.44 eV (1.9 across c and 3.3 along c). The plasmon is given for light polarised along c, where the crystal conducts best. That polarisation's ε₁ first rises through zero at 0.74 eV, but with an ε₂ of 30 that is too damped to count as a plasmon. The lowest zero that is sharp, or has little loss, is the plasmon at 8.87 eV.", "For light polarised along c, the ε₂ of the transitions between bands is already over 1 at 0.3 eV, the lowest energy that is looked at, so no onset is given. A clear window, in which it stays under 1 just above the plasmon, is looked for only where the plasmon lies under 5 eV.", "At 633 nm, by axis, ε is 7.7 + 20i across c and −0.76 + 23i along c. Depending on the polarisation, it reflects 49% across c and 57% along c, a contrast of 7 points by the unrounded values.", "The absorption of a small sphere of it in water has no strong, clear peak between 0.5 and 5 eV, but rises to 61 μm² per μm³ by 5 eV. The sphere's plasmon needs ε₁ near −3.5 and a small ε₂.", "From 0.3 eV, the lowest energy that is looked at, to 0.73 eV, ε₁ is negative for one polarisation and positive for another, and that is the widest of several such stretches. But to count as hyperbolic it has to be larger in size than ε₂ in both, and no such range is 0.05 eV wide. Within that stretch it comes nearest at 0.40 eV, where ε is 27 + 60i across c and −52 + 86i along c.", "The remaining notes are on the crystal's structure and ground state.", "The crystal lies 7 meV per atom above another structure of this formula, a measured one (COD 1535864) in space group R-3c."]}, "run_times": {"this_property": ["r²SCAN single point with independent-particle optics (8 atoms, 576 k-points, 73 empty bands): 19 min on 4 vCPUs (AMD EPYC)."]}}